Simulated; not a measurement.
{"material": "amorphous Ta₀.₈Al₀.₂O₂.₃ on 4H-SiC", "family": "amorphous insulators on GaN and silicon carbide", "design": {"channel": "4H-SiC", "host": "Ta", "guest": "Al", "share": 0.2, "nitrogen": 0}, "what": "one cell of amorphous Ta₀.₈Al₀.₂O₂.₃", "formula": "Al6Ta24O69", "method": "Quenched from the melt with the learned potential PET-MAD, which also gave the vibrations, and relaxed with its cell in r²SCAN (our DFT code). The gap with vibrations is from one snapshot, so its difference from the gap at rest is noisy. A gap is at Γ. It passes over one filled level for every 20 anions, and up to as many empty ones that are spread over fewer than ten atoms. The optical permittivity is from r²SCAN in VASP.", "check_against_measurements": {"summary": "Barriers for holes were compared with 18 photoemission values from three groups, mostly of simple oxides on GaN. A change of insulator within one group's values was 0.63 eV off, against 1.03 eV for predicting no change, but among the metal oxides alone it was hardly better than predicting no change. Barriers for electrons failed the same check (1.6 eV off, no better than no change), and oxynitrides, the interface's own dipole and the other properties are unchecked.", "properties": {"barrier for holes": {"bar": "missed, with an error in a change of 0.63 eV, where 0.5 was allowed and predicting no change gives 1.03", "least_change_taken_as_resolved": "0.65 eV"}}, "failed": {"barrier for electrons": "an error in a change of 1.63 eV, against a bar of 0.50 and 1.60 for predicting no change"}}, "known_limit": "Against 12 measured cases on GaN and SiC, ten of this method's conduction edges were within about 0.8 eV, as often high as low. MgO's was about 3 eV too low, and that of an oxide of Al and Ti 1.5 eV too high. So a change in the barrier for electrons between insulators was no better than predicting none.", "caveats": ["By our own rule, a cell is partly crystallised if its cations' strongest Bragg peak is over half a perfect crystal's. Glassy ones have 0.15 to 0.4 of it, and some lie between.", "The hybrid's gaps of these glasses can miss those of real films by about 2 eV either way. Silica's is 9.9 eV against a measured 8.9 (Afanas'ev and Stesmans, 2000), and MgO's barriers on GaN are 2.3 eV for holes and 0.1 for electrons, against a measured 1.2 and 2.8 (Supardan and colleagues, 2019)."], "quench_ps": 13.8, "partly_crystallised": false, "density_g_cm3": 6.097, "optical_permittivity_zz": 3.512, "gap_ev": {"r2scan": 3.821, "hse06": 4.899, "dielectric_dependent_pbe0": 5.995, "dielectric_dependent_pbe0_with_vibrations": 5.499}, "cations": {"Al": {"anions_around": 4.167, "median_bond_angstrom": 1.77}, "Ta": {"anions_around": 5.625, "median_bond_angstrom": 1.959}}, "largest_force_left_ev_angstrom": 0.04, "structure_from_learned_potential": {"lattice_angstrom": [[11.51, 0.0, 0.0], [0.0, 11.51, 0.0], [0.0, 0.0, 11.51]], "sites_fractional": [["O", 0.5297, 0.4207, 0.5476], ["O", 0.69, 0.7936, 0.6238], ["O", 0.082, 0.3165, 0.6377], ["Al", 0.399, 0.4402, 0.952], ["Al", 0.4278, 0.3681, 0.6623], ["O", 0.0764, 0.9948, 0.4441], ["Ta", 0.6841, 0.12, 0.3847], ["Ta", 0.5541, 0.4109, 0.3768], ["O", 0.1561, 0.5158, 0.8437], ["O", 0.6452, 0.466, 0.2451], ["Ta", 0.5102, 0.9519, 0.2219], ["O", 0.3071, 0.6973, 0.7665], ["O", 0.3764, 0.4624, 0.7961], ["Ta", 0.9344, 0.0733, 0.9384], ["O", 0.8509, 0.4994, 0.1306], ["O", 0.8955, 0.7035, 0.7335], ["O", 0.5508, 0.9711, 0.055], ["O", 0.9615, 0.7711, 0.0547], ["O", 0.1859, 0.836, 0.1562], ["O", 0.5702, 0.3681, 0.7342], ["Ta", 0.8521, 0.6482, 0.0476], ["Ta", 0.0023, 0.5839, 0.7919], ["O", 0.4264, 0.5449, 0.0685], ["O", 0.9322, 0.1296, 0.6196], ["O", 0.6884, 0.2838, 0.4193], ["O", 0.517, 0.3456, 0.9534], ["O", 0.1566, 0.4888, 0.4199], ["O", 0.2516, 0.8135, 0.413], ["Ta", 0.3974, 0.1433, 0.4715], ["O", 0.7018, 0.8515, 0.8558], ["Ta", 0.6754, 0.8165, 0.4609], ["O", 0.2867, 0.417, 0.6069], ["Al", 0.8759, 0.3106, 0.3979], ["O", 0.4094, 0.0379, 0.3071], ["Al", 0.1694, 0.7649, 0.2904], ["Ta", 0.6942, 0.4167, 0.6085], ["Ta", 0.9337, 0.2854, 0.6959], ["O", 0.9162, 0.8821, 0.5805], ["O", 0.4409, 0.7584, 0.9934], ["Ta", 0.3921, 0.8079, 0.8512], ["O", 0.4871, 0.9376, 0.8163], ["O", 0.9211, 0.1631, 0.0756], ["Ta", 0.639, 0.2904, 0.8659], ["Ta", 0.1312, 0.4816, 0.0271], ["Ta", 0.6206, 0.9816, 0.9109], ["Ta", 0.1585, 0.3434, 0.4884], ["O", 0.435, 0.8032, 0.2083], ["O", 0.4531, 0.5439, 0.3658], ["O", 0.6006, 0.136, 0.8496], ["O", 0.9311, 0.4431, 0.764], ["O", 0.4693, 0.2776, 0.3595], ["O", 0.7776, 0.0373, 0.9486], ["O", 0.7565, 0.3199, 0.9791], ["O", 0.0284, 0.2938, 0.4103], ["O", 0.0232, 0.3577, 0.0264], ["O", 0.9573, 0.2024, 0.8398], ["Ta", 0.3541, 0.678, 0.1151], ["Al", 0.0554, 0.5466, 0.3223], ["O", 0.5349, 0.7031, 0.7883], ["O", 0.8415, 0.3053, 0.2457], ["Ta", 0.6903, 0.7082, 0.7674], ["O", 0.058, 0.9807, 0.0022], ["O", 0.1004, 0.598, 0.6557], ["O", 0.9837, 0.5698, 0.9617], ["O", 0.2567, 0.8747, 0.9178], ["O", 0.2608, 0.2337, 0.4298], ["O", 0.3151, 0.0181, 0.5297], ["O", 0.7596, 0.2997, 0.7322], ["O", 0.2838, 0.6536, 0.2704], ["O", 0.7554, 0.6412, 0.9193], ["O", 0.2659, 0.3965, 0.0105], ["O", 0.6994, 0.4973, 0.4513], ["O", 0.9583, 0.9666, 0.802], ["O", 0.6325, 0.0927, 0.2383], ["O", 0.1043, 0.5051, 0.1825], ["O", 0.6206, 0.8831, 0.3155], ["O", 0.7618, 0.7002, 0.4003], ["Ta", 0.0048, 0.8418, 0.7161], ["Ta", 0.7716, 0.5593, 0.2963], ["O", 0.0729, 0.7535, 0.8505], ["O", 0.7131, 0.5516, 0.6886], ["O", 0.5141, 0.7613, 0.466], ["O", 0.9107, 0.4913, 0.3527], ["Ta", 0.8768, 0.3227, 0.0929], ["O", 0.7614, 0.9695, 0.4546], ["Ta", 0.379, 0.6817, 0.4201], ["Ta", 0.9283, 0.0255, 0.4985], ["O", 0.4166, 0.2235, 0.6109], ["Al", 0.2001, 0.9247, 0.5085], ["O", 0.3254, 0.6308, 0.558], ["O", 0.5615, 0.0842, 0.4825], ["O", 0.7624, 0.6849, 0.1817], ["O", 0.2124, 0.6546, 0.0304], ["Ta", 0.2554, 0.5547, 0.7034], ["O", 0.0435, 0.6957, 0.3213], ["O", 0.1443, 0.8717, 0.641], ["O", 0.8574, 0.1455, 0.3989], ["Ta", 0.1173, 0.8287, 0.0065], ["O", 0.8514, 0.3546, 0.5521]]}, "structure_after_r2scan": {"lattice_angstrom": [[11.661, 0.156, 0.285], [0.156, 11.556, -0.193], [0.285, -0.193, 11.348]], "sites_fractional": [["O", 0.5268, 0.4369, 0.553], ["O", 0.6832, 0.7839, 0.6305], ["O", 0.0851, 0.3022, 0.63], ["Al", 0.397, 0.4471, 0.9401], ["Al", 0.4283, 0.3697, 0.6578], ["O", 0.0698, 0.9864, 0.4359], ["Ta", 0.6775, 0.1149, 0.3987], ["Ta", 0.5542, 0.4112, 0.3793], ["O", 0.1575, 0.5192, 0.833], ["O", 0.6501, 0.4546, 0.2465], ["Ta", 0.5164, 0.9376, 0.2267], ["O", 0.3257, 0.6968, 0.7625], ["O", 0.3812, 0.4665, 0.7847], ["Ta", 0.9328, 0.0721, 0.9423], ["O", 0.8522, 0.5014, 0.1297], ["O", 0.8943, 0.6984, 0.7326], ["O", 0.5633, 0.9576, 0.0625], ["O", 0.9647, 0.7688, 0.0679], ["O", 0.1967, 0.8309, 0.1516], ["O", 0.572, 0.3385, 0.7206], ["Ta", 0.8532, 0.6536, 0.0547], ["Ta", 0.0038, 0.5829, 0.7872], ["O", 0.4194, 0.5582, 0.0497], ["O", 0.9262, 0.1235, 0.6166], ["O", 0.671, 0.275, 0.4539], ["O", 0.5174, 0.3556, 0.9479], ["O", 0.1487, 0.4896, 0.4179], ["O", 0.2565, 0.8248, 0.4086], ["Ta", 0.3928, 0.144, 0.4643], ["O", 0.7142, 0.8562, 0.8461], ["Ta", 0.6669, 0.8152, 0.4687], ["O", 0.285, 0.4219, 0.5987], ["Al", 0.8909, 0.2887, 0.3974], ["O", 0.4116, 0.0341, 0.3057], ["Al", 0.1708, 0.7751, 0.294], ["Ta", 0.6925, 0.4039, 0.605], ["Ta", 0.937, 0.2802, 0.6952], ["O", 0.9124, 0.876, 0.5805], ["O", 0.4234, 0.7855, 0.0076], ["Ta", 0.3964, 0.813, 0.853], ["O", 0.4934, 0.9389, 0.8261], ["O", 0.926, 0.1687, 0.081], ["Ta", 0.6436, 0.2897, 0.8668], ["Ta", 0.1286, 0.4848, 0.0201], ["Ta", 0.6298, 0.9797, 0.9132], ["Ta", 0.1601, 0.3449, 0.48], ["O", 0.4367, 0.7894, 0.2303], ["O", 0.4571, 0.5474, 0.3596], ["O", 0.6139, 0.1345, 0.8558], ["O", 0.9402, 0.4424, 0.7536], ["O", 0.4763, 0.2773, 0.3583], ["O", 0.7807, 0.035, 0.9641], ["O", 0.7558, 0.3165, 0.986], ["O", 0.0389, 0.2856, 0.3999], ["O", 0.0206, 0.3618, 0.022], ["O", 0.9552, 0.198, 0.838], ["Ta", 0.3423, 0.6862, 0.1133], ["Al", 0.0579, 0.5624, 0.3246], ["O", 0.5434, 0.7038, 0.814], ["O", 0.8434, 0.3189, 0.2563], ["Ta", 0.6956, 0.6992, 0.7714], ["O", 0.0491, 0.9747, 0.0056], ["O", 0.1056, 0.6133, 0.6524], ["O", 0.9827, 0.5707, 0.9583], ["O", 0.2496, 0.8752, 0.9079], ["O", 0.2676, 0.241, 0.4106], ["O", 0.2965, 0.0347, 0.5279], ["O", 0.7672, 0.3087, 0.7396], ["O", 0.2774, 0.6521, 0.2699], ["O", 0.7592, 0.6517, 0.9275], ["O", 0.2654, 0.4013, 0.9999], ["O", 0.7027, 0.4872, 0.4512], ["O", 0.9546, 0.9638, 0.8013], ["O", 0.6344, 0.0863, 0.2509], ["O", 0.1018, 0.5158, 0.1782], ["O", 0.6279, 0.874, 0.3144], ["O", 0.7517, 0.6938, 0.4085], ["Ta", 0.0018, 0.8366, 0.7114], ["Ta", 0.774, 0.5514, 0.3003], ["O", 0.0665, 0.7556, 0.8502], ["O", 0.7089, 0.5418, 0.6936], ["O", 0.5089, 0.7686, 0.4724], ["O", 0.9171, 0.5131, 0.3528], ["Ta", 0.8761, 0.3272, 0.0942], ["O", 0.7544, 0.9668, 0.4645], ["Ta", 0.3832, 0.6908, 0.4077], ["Ta", 0.9209, 0.0151, 0.4956], ["O", 0.4075, 0.2285, 0.6035], ["Al", 0.1942, 0.9331, 0.5062], ["O", 0.3176, 0.6395, 0.544], ["O", 0.5487, 0.0691, 0.4865], ["O", 0.7595, 0.6828, 0.1922], ["O", 0.207, 0.6541, 0.0217], ["Ta", 0.2593, 0.564, 0.6923], ["O", 0.0477, 0.7112, 0.3332], ["O", 0.1395, 0.8743, 0.6371], ["O", 0.8539, 0.1361, 0.3951], ["Ta", 0.1162, 0.8245, 0.0032], ["O", 0.8551, 0.3423, 0.5479]]}, "run_times": ["r²SCAN and HSE06 on the channel's crystal in our DFT code (8 atoms): 8 s on 16 vCPUs (Intel Xeon).", "melt, quench and vibrations of the glass with PET-MAD, 6 runs (99 atoms): 953 to 1,958 s each on 4 vCPUs (AMD EPYC, Intel Xeon).", "r²SCAN relaxation of the glass in our DFT code, 6 runs (99 atoms): 158 to 726 s each on 16 vCPUs (AMD EPYC, Intel Xeon).", "levels of the glass in our DFT code, once with HSE06 and twice with dielectric-dependent PBE0, 6 runs (99 atoms): 234 to 569 s each on 16 vCPUs (AMD EPYC, Intel Xeon).", "melt and quench of the insulator on the channel with PET-MAD, 10 runs (279 atoms): 725 to 3,157 s each on 16 vCPUs (AMD EPYC, Intel Xeon).", "r²SCAN relaxation of the stack in our DFT code, 10 runs (375 atoms): 165 to 939 s each on 16 vCPUs (AMD EPYC, Intel Xeon)."]}